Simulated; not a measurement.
{"formula": "Zr2Fe", "space_group": "I4/mcm", "property": "electric field gradients and quadrupole couplings", "method": {"name": "r²SCAN", "program": "dft", "known_error": "In our tests on 74 crystals, none a known magnet or with a U, 83 quadrupole couplings lay typically 10% from the measured ones, but small ones can be far off, and in four salts with nearly degenerate d orbitals Fe's Mössbauer splittings were mostly 1.6 to 3 times too large."}, "notes": ["The gradients are for atoms at rest. Vzz is the tensor's principal value of largest size. A coupling is the size of eQVzz/h, for the isotope's tabulated quadrupole moment Q (Stone, IAEA, INDC(NDS)-0833, 2021).", "The gradients are those of the magnetic state, whose order, uneven filling of the orbitals or slight distortion can give a site a gradient or an asymmetry that the structure's symmetry forbids. Where it makes a site's atoms differ, the largest is given. An NQR line leaves out the hyperfine field of that order, which would split it.", "The remaining notes are on the crystal's structure and ground state.", "r²SCAN puts the magnetic metals Cr, Fe and Co too low in energy beside many of their compounds, so one that has been made can seem unstable, most of all where that element is among its competing phases.", "r²SCAN can give a metal moments that are too large, or that the real one lacks, and can choose the wrong order."], "caution": "Some of these results are doubtful; see the notes after them.", "values": {"sites": {"Zr": {"Vzz_1e21_V_per_m2": -9.21, "asymmetry": 0.27, "Vzz_axis": "at right angles to c", "isotope": "91Zr", "quadrupole_coupling_size_MHz": 39.2, "highest_NQR_line_MHz": 11.6}, "Fe": {"Vzz_1e21_V_per_m2": -3.23, "asymmetry": 0.0}}}, "structure": {"cell": {"a": 6.626, "c": 5.196}, "sites": [["Zr", "8h", 0.1642, 0.6642, 0], ["Fe", "4a", 0, 0, 0.25]], "relaxed_in": "r²SCAN", "starting_structure": "a measured one from the Crystallography Open Database"}, "ground_state": {"method": "r²SCAN", "program": "dft", "energy_above_hull_meV_per_atom": 112, "magnetic_order": "ferromagnetic"}, "notes_on_the_results": {"notes": ["At Fe, a coarser mesh of k-points may change the gradient by up to a quarter, or by 0.04 × 10²¹ V/m² where it is small.", "The remaining notes are on the crystal's structure and ground state.", "Its cell's c ends 7% shorter than in the measured structure from which it began, which is beyond the usual error."]}, "run_times": {"this_property": ["r²SCAN single point with electric field gradients, 2 runs (6 atoms, spin-polarised): 12 s (12×12×12 k-mesh) and 80 s (16×16×16 k-mesh) on 16 vCPUs."]}}